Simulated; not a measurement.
{"formula": "La2MnPt3Ge4", "space_group": "P-4m2", "property": "Bader charges", "method": {"name": "r²SCAN, with Bader's analysis of the density", "program": "our DFT code", "known_error": "In our tests on over 100 crystals, our DFT code's and VASP's mean charges of an element differed by 0.01 e in the median, and by about 0.3 e at most, in perchlorates, where our DFT code's match a calculation with all the electrons."}, "notes": ["Sites are numbered by element in the order of the structure's list, and are given only where an element's atoms differ by 0.05 e or more.", "A Bader charge is not an oxidation state: in a salt it's usually smaller, and in an alloy it also counts how the atoms share the space.", "Our own script averages the atoms' charges, and gives any maximum of the density on a bond between two like atoms of a non-metal or metalloid to those atoms.", "Electrons between the atoms, as in an electride, count as an atom's unless the density has a maximum there.", "The values leave out spin–orbit coupling.", "The remaining notes are on the crystal's structure and ground state.", "A non-collinear magnetic order, of which none was calculated, may be lower.", "r²SCAN can give a metal moments that are too large, or that the real one lacks, and can choose the wrong order."], "structure": {"cell": {"a": 4.342, "c": 10.373}, "sites": [["La", "2g", 0, 0.5, 0.2552], ["Mn", "1a", 0, 0, 0], ["Pt", "1b", 0.5, 0.5, 0], ["Pt", "2g", 0, 0.5, 0.6213], ["Ge", "1c", 0.5, 0.5, 0.5], ["Ge", "1d", 0, 0, 0.5], ["Ge", "2g", 0, 0.5, 0.8646]], "relaxed_in": "r²SCAN", "starting_structure": "a calculated one from the Alexandria database"}, "values": {"mean_charges_e": {"La": 1.63, "Mn": 0.61, "Pt": -1.26, "Ge": -0.02}, "charges_of_unlike_sites_e": {"Pt1": -1.19, "Pt2": -1.3, "Ge1": 0.32, "Ge2": 0.32, "Ge3": -0.36}, "mean_basin_volumes_Å3": {"La": 21.3, "Mn": 14.0, "Pt": 23.6, "Ge": 17.1}}, "ground_state": {"method": "r²SCAN", "program": "our DFT code", "energy_above_hull_meV_per_atom": 0, "magnetic_order": "antiferromagnetic"}, "run_times": {"this_property": ["Our DFT code, r²SCAN single point with Bader charges (20 atoms, 256 k-points, spin-polarised): 72 s on 16 vCPUs (AMD EPYC)."]}}